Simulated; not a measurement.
{"formula": "NiCu3", "space_group": "Pm-3m", "property": "dilute substitutional solute", "of": {"solute": "Co"}, "method": {"name": "r²SCAN supercell, relaxed in a fixed cell and corrected for its strain", "program": "dft", "known_error": "In pure non-magnetic metals, plain r²SCAN missed 22 measured heats of solution by 0.13 eV on average and up to 0.5, 32 changes of volume by 0.6 Å³ and up to 3.8, with transition metals' the worst, and 18 bindings with a vacancy by 0.07 eV and up to 0.2, and all three heats at saturation were 0.3 to 0.7 eV too high; no compound was checked."}, "notes": ["One atom of Co took the place of one of Cu or Ni in a supercell of 64 atoms that repeats every 10.0 Å, and the atoms were relaxed in the fixed cell. Each of two unlike sites was calculated.", "No site between the atoms was calculated. Each relaxation kept its starting symmetry, so a lower form with less would have been missed. Zero-point motion and the entropy of vibrations are left out."], "structure": {"cell": {"a": 3.544}, "sites": [["Ni", "1a", 0, 0, 0], ["Cu", "3c", 0, 0.5, 0.5]], "relaxed_in": "r²SCAN", "starting_structure": "an ordered model of a disordered alloy, made by putting other elements into a structure from the Materials Project or the Crystallography Open Database and relaxing it with the learned potential PET-OMat"}, "values": {"replaces": "Cu", "heat_of_solution_from_its_element_eV": 0.31, "chemical_potential_of_the_replaced_atom_for_that_heat_from_its_element_eV": 0.0, "heat_of_solution_at_saturation_eV": 0.38, "change_of_volume_Å3_per_solute_atom": 0.3, "solute_moment_μB": 2.1}, "ground_state": {"method": "r²SCAN", "program": "dft", "energy_above_hull_meV_per_atom": 32, "magnetic_order": "none"}, "notes_on_the_results": {"notes": ["Its heat of solution on Cu is 0.31 eV, counted from ferromagnetic fcc Co (space group Fm-3m, lower in r²SCAN than its usual form). That is for the growth of the host that favours the solute most, with a chemical potential, counted from the element at 0 K, of 0.00 eV for Cu, in equilibrium with elemental Ni. It would be 0.38 eV on Ni, in the growth that favours each. At saturation the heat on Cu is 0.38 eV, with chemical potentials, counted from the elements at 0 K, of −0.06 eV for Co and 0.00 eV for Cu, in equilibrium with elemental Cu and solid CoNi₈ from Alexandria. That heat depends on how stable solid CoNi₈ really is, for which only a predicted structure was used. The higher that is, the less dissolves. The host lies 32 meV per atom above its competing phases, which set the chemical potentials. Its own atoms' are on average that much higher, and one element's may be several times that, which would shift the heats. r²SCAN puts the magnetic metal Co too low in energy beside many of its compounds, so a heat that is counted from it may be some tenths of an eV too high, above all where the solute loses its moment.", "Relaxing moves the nearest atoms: 4 Ni by 0.05 Å inwards on average; 8 Cu by 0.01 Å outwards on average. By the cell's stress and the host's bulk modulus, each atom of Co would swell the crystal by 0.3 Å³, or 3% of a mean atom's volume. The Co has a moment of 2.09 μB. A real solute's may fluctuate or be screened, which this calculation can't show, and its size and heat depend on it. The cell has a net moment of 3.05 μB, along the solute's. The host's largest moments, up to 0.27 μB, are on 4 Ni at 2.5 Å from the solute's site.", "The remaining notes are on the crystal's structure and ground state.", "Another structure of this formula, one built by analogy with a form of PdCu₃, in space group P4/mmm, lies 6 meV per atom below the crystal."]}, "run_times": {"this_property": ["Choice of a supercell: 2 s on 16 vCPUs (AMD EPYC).", "r²SCAN single point, 3 runs (4 atoms, 3,456 k-points): 5 to 6 s each on 4 vCPUs (AMD EPYC), summing to 17 s.", "r²SCAN single point, 4 runs (64 atoms, spin-polarised): from 41 s (3×3×3 k-mesh) to 5.0 min (6×6×6 k-mesh) on 16 vCPUs (AMD EPYC), summing to 9.3 min.", "r²SCAN relaxation in a fixed cell, 6 runs (64 atoms, 3×3×3 k-mesh): from 19 s (3 steps) to 87 s (spin-polarised, 4 steps) on 16 vCPUs (AMD EPYC), summing to 4.7 min.", "Together these used 3.7 vCPU-hours.", "Its runs, timed or not, include those on the perfect crystal, but not any shared ones behind its elements' energies and its competing phases."]}}